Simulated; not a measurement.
{"formula": "SrSn2Cl6·5H2O", "space_group": "C2/c", "property": "electric field gradients and quadrupole couplings", "method": {"name": "r²SCAN+rVV10", "program": "dft", "known_error": "In our tests on 74 crystals, 83 quadrupole couplings of various elements lay typically 10% from the measured ones, and within 25% four times in five, though small ones can be far off."}, "notes": ["The gradients are for atoms at rest. Vzz is the tensor's principal value of largest size. A coupling is the size of eQVzz/h, for the isotope's tabulated quadrupole moment Q (Stone, IAEA, INDC(NDS)-0833, 2021). A site's number counts its element's sites in the structure's order.", "Spin–orbit coupling is left out, which can move the gradients at and beside Sn. In our tests it moved some heavy elements' by next to nothing, and Bi's in Bi₂Se₃ by over half.", "Our tests had no ²H. Where water or a CH₃, NH₃ or NH₄ group turns, a measured coupling is an average, and can be far smaller.", "The remaining notes are on the crystal's structure and ground state.", "The gap in r²SCAN+rVV10 is typically 20 to 30% too narrow, by our tests."], "values": {"sites": {"Sr": {"Vzz_1e21_V_per_m2": 2.35, "asymmetry": 0.42, "isotope": "87Sr", "quadrupole_coupling_size_MHz": 17.3, "highest_NQR_line_MHz": 2.85}, "Sn": {"Vzz_1e21_V_per_m2": -9.75, "asymmetry": 0.46}, "O1": {"Vzz_1e21_V_per_m2": -14.7, "asymmetry": 0.76, "isotope": "17O", "quadrupole_coupling_size_MHz": 9.07, "highest_NQR_line_MHz": 2.5}, "O2": {"Vzz_1e21_V_per_m2": -13.8, "asymmetry": 0.79, "isotope": "17O", "quadrupole_coupling_size_MHz": 8.56, "highest_NQR_line_MHz": 2.34}, "O3": {"Vzz_1e21_V_per_m2": -14.6, "asymmetry": 0.79, "isotope": "17O", "quadrupole_coupling_size_MHz": 9.01, "highest_NQR_line_MHz": 2.47}, "H1": {"Vzz_1e21_V_per_m2": 3.86, "asymmetry": 0.12, "isotope": "2H", "quadrupole_coupling_size_MHz": 0.267, "highest_NQR_line_MHz": 0.209}, "H2": {"Vzz_1e21_V_per_m2": 3.81, "asymmetry": 0.12, "isotope": "2H", "quadrupole_coupling_size_MHz": 0.263, "highest_NQR_line_MHz": 0.205}, "H3": {"Vzz_1e21_V_per_m2": 3.76, "asymmetry": 0.11, "isotope": "2H", "quadrupole_coupling_size_MHz": 0.26, "highest_NQR_line_MHz": 0.202}, "H4": {"Vzz_1e21_V_per_m2": 3.85, "asymmetry": 0.12, "isotope": "2H", "quadrupole_coupling_size_MHz": 0.266, "highest_NQR_line_MHz": 0.207}, "H5": {"Vzz_1e21_V_per_m2": 4.03, "asymmetry": 0.11, "isotope": "2H", "quadrupole_coupling_size_MHz": 0.279, "highest_NQR_line_MHz": 0.217}, "Cl1": {"Vzz_1e21_V_per_m2": 7.88, "asymmetry": 0.18, "Vzz_axis": "towards a neighbouring Sn", "isotope": "35Cl", "quadrupole_coupling_size_MHz": 15.6, "highest_NQR_line_MHz": 7.82}, "Cl2": {"Vzz_1e21_V_per_m2": 8.44, "asymmetry": 0.17, "Vzz_axis": "at 75° to the line to its nearest atom, an H", "isotope": "35Cl", "quadrupole_coupling_size_MHz": 16.7, "highest_NQR_line_MHz": 8.38}, "Cl3": {"Vzz_1e21_V_per_m2": 8.38, "asymmetry": 0.59, "Vzz_axis": "at 87° to the line to its nearest atom, an H", "isotope": "35Cl", "quadrupole_coupling_size_MHz": 16.6, "highest_NQR_line_MHz": 8.74}}}, "structure": {"cell": {"a": 14.737, "b": 11.898, "c": 8.95, "beta": 115.77}, "sites": [["Sr", "4e", 0, 0.0076, 0.25], ["Sn", "8f", 0.1331, 0.3954, 0.9806], ["O", "4e", 0, 0.218, 0.25], ["O", "8f", 0.0757, 0.0911, 0.5627], ["O", "8f", 0.1822, 0.0737, 0.3152], ["H", "8f", 0.0573, 0.2673, 0.2741], ["H", "8f", 0.0567, 0.1702, 0.5439], ["H", "8f", 0.1489, 0.0936, 0.6241], ["H", "8f", 0.1861, 0.117, 0.2259], ["H", "8f", 0.2226, 0.1152, 0.4157], ["Cl", "8f", 0.0576, 0.3668, 0.5935], ["Cl", "8f", 0.1416, 0.1739, 0.9634], ["Cl", "8f", 0.1909, 0.3592, 0.3004]], "relaxed_in": "r²SCAN+rVV10", "starting_structure": "a calculated one from the Materials Project"}, "ground_state": {"method": "r²SCAN+rVV10", "program": "dft", "energy_above_hull_meV_per_atom": 2, "magnetic_order": "none"}, "notes_on_the_results": {"notes": ["By Löwdin's projections, Cl1's p orbital along the axis of Vzz holds 1.72 electrons, and the two across it 1.88 each on average; Cl2's p orbital along the axis of Vzz holds 1.71 electrons, and the two across it 1.88 each on average; Cl3's p orbital along the axis of Vzz holds 1.73 electrons, and the two across it 1.90 each on average. These counts move charge from anions to cations, so they compare only between sites with like neighbours, and to about 0.03 electron. In our tests an imbalance of under 0.2 electron followed the gradient poorly."]}, "run_times": {"this_property": ["r²SCAN+rVV10 single point with electric field gradients (48 atoms, 75 k-points): 30 s on 16 vCPUs (AMD EPYC).", "r²SCAN+rVV10 single point (48 atoms, 75 k-points): 35 s on 16 vCPUs (AMD EPYC).", "Together these used 17 vCPU-minutes."]}}